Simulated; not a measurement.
{"formula": "LiAg2PuO4", "space_group": "P2/m", "property": "magnetic ordering temperature, exchange couplings and magnons", "method": {"name": "r²SCAN+U (U = 1 eV on Pu) fit to collinear orders' energies, with a classical Monte Carlo", "program": "The DFT code and UppASD 6.0.2", "known_error": "Our tests had too few crystals with such spins to give its error."}, "notes": ["The couplings are from the energies of collinear orders, with the relaxed crystal held. 20 runs were made, in cells of up to 32 atoms. The k-meshes have 24 to 48 points.", "The Curie–Weiss temperature is much rougher than an ordering temperature, and can have the wrong sign where couplings compete.", "With the same couplings, quantum spins S would have mean-field and Curie–Weiss temperatures (S + 1)/S times as large as these classical ones.", "With a U the couplings and magnons may still be too strong. Classical spins order too low, which can hide that in the temperature.", "The remaining notes are on the crystal's structure and ground state.", "r²SCAN+U can choose the wrong magnetic order, or give one to a crystal that really has none."], "caution": "Some of these results are doubtful; see the notes after them.", "values": {"neel_temperature_K": null}, "structure": {"cell": {"a": 5.214, "b": 3.532, "c": 6.567, "beta": 107.76}, "sites": [["Li", "1a", 0, 0, 0], ["Ag", "1f", 0, 0.5, 0.5], ["Ag", "1g", 0.5, 0, 0.5], ["Pu", "1e", 0.5, 0.5, 0], ["O", "2m", 0.3973, 0, 0.1717], ["O", "2n", 0.115, 0.5, 0.8298]], "relaxed_in": "r²SCAN+U (U = 1 eV on Pu)", "starting_structure": "a calculated one from the Alexandria database"}, "ground_state": {"method": "r²SCAN+U", "program": "dft", "energy_above_hull_meV_per_atom": 44, "magnetic_order": "antiferromagnetic"}, "notes_on_the_results": {"notes": ["Because of the f moments of Pu, none of the figures below is given as a value.", "They are fitted to E = −Σ J e·e over pairs of unit vectors, so a positive J favours parallel spins. There are 7 couplings, out to 7.5 Å, which take in those of longer bonds. Of the couplings, 1 is too small to tell from none, and taken as none. The fit misses the energies by 0.18 meV per spin, where those energies span 5.2 meV per spin. So large a misfit could hide weak couplings that matter, so the results are rough. The spins are Pu 3.0 μB, by the orders' net moments. Spin–orbit coupling is left out, and the functional describes the f moments of Pu badly, so what follows may be far from the truth.", "The chief couplings in meV, each with the first atom's number of such neighbours and how their spins lie: Pu–Pu −1.65 (2 at 3.53 Å, opposed), +0.15 (2 at 5.21 Å, parallel), −0.15 (4 at 6.30 Å, opposed), +0.14 (2 at 6.57 Å, parallel), +0.50 (2 at 7.03 Å, parallel), +0.38 (2 at 7.06 Å, parallel).", "All of one atom's couplings add up to: Pu +6.23 meV. In such a sum each counts as positive where it favours this order. In the model, parallel spins lie 3.9 meV per spin above this order, with the structure held.", "In the model this order is stable against every small turn, so no spiral, canting or other order lies lower.", "In a classical Monte Carlo (UppASD) it orders at 17 K, against 24 K in mean field. The Curie–Weiss temperature is −6.0 K for these classical spins.", "Magnons, by UppASD's linear spin-wave theory without anisotropy: their band is 5.3 meV wide, and long waves travel at 1.9 km/s in the fastest direction and 1.00 in the slowest.", "The remaining notes are on the crystal's structure and ground state.", "The ground state's moments on plutonium are the spins alone, without the orbital moments that spin–orbit coupling brings. The real moments on plutonium, and their order, may be quite different, or they may vanish."]}, "run_times": {"this_property": ["r²SCAN+U single point, 14 runs (16 atoms, spin-polarised): from 22 s (40 k-points) to 81 s (48 k-points) on 4 vCPUs, summing to 10 min.", "r²SCAN+U single point, 6 runs (32 atoms, 24 k-points, spin-polarised): 14 to 56 s each on 16 vCPUs, summing to 3.3 min.", "UppASD, classical Heisenberg Monte Carlo temperature scan with the model's ground state and spin waves (2 spins and 14 couplings per cell, supercells of some thousands of spins): 19 s on 16 vCPUs (AMD EPYC).", "Together these used 98 vCPU-minutes."]}}